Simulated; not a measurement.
{"formula": "Ag2CuS2", "space_group": "Immm", "property": "Bader charges", "method": {"name": "r²SCAN, with Bader's analysis of the density", "program": "our DFT code", "known_error": "In our tests on over 100 crystals, our DFT code's and VASP's mean charges of an element differed by 0.01 e in the median, and by about 0.3 e at most, in perchlorates, where our DFT code's match a calculation with all the electrons."}, "notes": ["A Bader charge is not an oxidation state: in a salt it's usually smaller, and in an alloy it also counts how the atoms share the space.", "Our own script averages the atoms' charges, and gives any maximum of the density on a bond between two like atoms of a non-metal or metalloid to those atoms.", "Electrons between the atoms, as in an electride, count as an atom's unless the density has a maximum there."], "values": {"mean_charges_e": {"Ag": 0.37, "Cu": 0.66, "S": -0.7}, "mean_basin_volumes_Å3": {"Ag": 20.1, "Cu": 15.8, "S": 21.8}}, "structure": {"cell": {"a": 3.389, "b": 4.446, "c": 13.207}, "sites": [["Ag", "4i", 0, 0, 0.2979], ["Cu", "2a", 0, 0, 0], ["S", "4j", 0.5, 0, 0.1155]], "relaxed_in": "r²SCAN", "starting_structure": "a calculated one from the Alexandria database"}, "ground_state": {"method": "r²SCAN", "program": "our DFT code", "energy_above_hull_meV_per_atom": 81, "magnetic_order": "none"}, "run_times": {"this_property": ["Our DFT code, r²SCAN single point with Bader charges (5 atoms, 972 k-points): 15 s on 4 vCPUs (AMD EPYC)."]}}